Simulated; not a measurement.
{"material": "amorphous SiO₂/largely crystalline HfO₂ with an oxide layer of 75% U and 25% Al", "family": "dipole layers between amorphous silica and largely crystalline hafnia", "design": {"dopant": "U", "codopant": "Al", "share": 25}, "added_cations_1e14_per_cm2": {"Al": 1.81, "U": 5.44}, "method": "Learned potentials made this structure. NEP89 quenched the two films, and PET-MAD relaxed them, and then, with every mass set to 25 u, melted the middle of the stack at 5000 K, held it at 3200 K for 4.5 ps, cooled it to 1400 K in 9 ps and then to 100 K, and relaxed it. r²SCAN at 500 eV (PAW, Γ point, dipole correction) then relaxed it for up to 12 steps, towards 0.12 eV/Å. Atoms tagged 0 stayed where the potentials put them, and those tagged 2 moved as one body. The undoped stacks' and crystalline oxides' values were calculated beforehand in the DFT code, with the same PAW files. A threshold shift is the vacuum step of a blank, which is the same stack with a layer of HfO₂, less this stack's.", "check_against_measurements": "This method missed its check: for six elements, differences between mean shifts were 0.32 V off, where 0.25 was allowed and predicting no change gives 0.44. That supports a large change's direction, and not its size. The other quantities are unchecked. Measured with Al alone, in other stacks: +40 mV for each 10¹⁴/cm² (Suarez-Segovia et al., IEEE Electron Device Letters), and +0.12 V for 0.56 nm of its oxide (Zheng et al., IEEE Transactions on Electron Devices, 2022). No measured shift was compared for U.", "limits": "There is no silicon channel, gate metal or fixed charge, and the layer was put at the interface by hand. The potentials have no explicit long-range electrostatics. PET-MAD's energies favour large dipoles more than r²SCAN's do, so it probably exaggerates differences between layers. The slab's free faces can set its gap. The melt's height is fixed by an assumed volume for each oxide, which the added thickness mostly repeats.", "note": "This is one small glass. Its step scatters from glass to glass by 0.6 to 1.2 V, depending on the layer, so only the mean of many is a prediction. A state's shares are as the DFT code divides it among the atoms, and another division would give other shares.", "zero_of_the_shifts": "The blank only adds HfO₂ to HfO₂, which should shift nothing, yet its vacuum step lies 0.26 ± 0.05 V from that of the stack with no layer, for an unknown cause. So the zero of these shifts is unsure by about that much, and those from the blank were mostly more negative than the measured ones. This layer's mean shift is negative from the blank and positive from the stack with no layer, so the calculation doesn't show which way it moves a threshold.", "threshold_shift_of_all_cells_V": {"mean": -0.113, "standard_error": 0.063, "cells": 118, "mean_from_the_stack_with_no_layer": 0.161}, "r2SCAN": {"vacuum_step_hafnia_less_silica_eV": -1.911, "slab_gap_eV": 1.633, "highest_filled_state_shares": {"Si": 0.0, "O": 0.93, "Hf": 0.05, "U": 0.02, "Al": 0.0}, "lowest_empty_state_shares": {"Si": 0.0, "O": 0.12, "Hf": 0.01, "U": 0.87, "Al": 0.0}, "threshold_shift_V": 0.663, "largest_force_left_eV_per_angstrom": 0.125, "dopants": {"Al": {"effective_coordination_number": 3.96, "oxygen_bond_angstrom": 1.758, "share_of_its_oxygens_on_Si": 0.75, "share_of_its_oxygens_on_Hf": 0.25}, "U": {"effective_coordination_number": 3.92, "oxygen_bond_angstrom": 1.973, "share_of_its_oxygens_on_Si": 0.27, "share_of_its_oxygens_on_Hf": 0.46}}, "Si_O_Si_bridges": 41, "oxygens_on_one_Si": 14, "O_O_bonds": 0}, "structure_from_the_learned_potentials": {"cell_angstrom": [10.5, 10.5, 30.0], "elements": "Si O O O O O O Si O Si O O Si O Si Si O O O O O O O Si O Si Si Si O Si O O Si O Si O O O Si Si O O O O O O Si Si O O O O O O Si Si O O O O O Si Si O O O O Si O Si O Si Hf O O Hf O O Hf Hf Hf O O Hf O O Hf O O O O O O Hf Hf O O Hf O O O O O O O O Hf O O Hf O O Hf Hf O O Hf O O O O O O Hf O Hf O O O Hf O O O Hf Hf Hf Hf O O O O O Hf Hf U O O U U O O U O O O O O O O O O O O U O O Al U O O O O Al", "tags": "11101010101011101001100101010110001111101001011000011100110100110100000121111222111222112121221211121112111222122122121122212111121221212121222211111111111111111111111111111", "positions_angstrom": [[8.424, 3.512, 11.542], [3.799, 10.113, 9.917], [9.874, 0.272, 20.872], [4.388, 4.452, 6.131], [2.625, 0.591, 17.025], [7.135, 4.186, 6.064], [1.557, 1.968, 12.009], [8.097, 5.47, 6.44], [7.36, 2.676, 12.381], [2.338, 1.19, 5.875], [5.958, 1.287, 9.862], [5.652, 2.505, 7.508], [5.699, 7.705, 9.695], [6.83, 6.543, 9.996], [0.08, 5.264, 12.378], [0.326, 8.301, 8.5], [8.243, 8.279, 11.938], [5.387, 7.601, 8.109], [7.51, 8.94, 7.042], [7.037, 0.065, 12.586], [3.324, 5.653, 15.167], [2.685, 3.723, 7.843], [7.8, 0.941, 7.633], [0.672, 2.804, 11.006], [9.202, 10.196, 5.487], [7.169, 1.461, 13.407], [0.176, 9.542, 5.818], [3.033, 8.758, 10.297], [9.549, 5.746, 5.739], [4.395, 1.041, 10.41], [0.062, 6.852, 11.949], [5.148, 8.707, 5.847], [6.307, 1.23, 8.28], [0.181, 9.492, 7.432], [1.591, 0.664, 15.791], [9.022, 4.768, 12.385], [9.808, 8.314, 9.791], [4.185, 7.574, 10.301], [7.302, 5.213, 9.173], [5.132, 10.328, 6.103], [3.019, 6.468, 12.554], [1.743, 5.409, 5.903], [5.978, 4.854, 8.345], [2.52, 8.977, 11.837], [0.517, 6.892, 7.71], [3.511, 2.108, 9.575], [4.921, 3.432, 14.254], [0.481, 6.482, 6.136], [0.49, 7.967, 5.35], [2.345, 2.781, 5.418], [3.814, 0.568, 5.558], [8.937, 7.624, 17.385], [1.795, 8.489, 9.281], [0.843, 4.422, 11.223], [2.765, 4.144, 6.273], [6.256, 7.944, 6.778], [7.727, 4.076, 10.204], [4.388, 2.14, 18.909], [8.501, 5.274, 8.015], [4.238, 1.219, 11.988], [6.557, 0.323, 5.44], [7.849, 10.387, 6.371], [6.847, 9.104, 11.892], [0.001, 9.288, 12.406], [1.267, 0.123, 5.246], [0.934, 2.485, 9.444], [5.297, 0.058, 7.729], [2.272, 2.344, 8.589], [1.971, 1.234, 7.459], [5.749, 4.013, 6.954], [7.004, 6.656, 6.159], [9.751, 8.174, 11.432], [9.951, 2.164, 24.319], [0.035, 5.048, 16.595], [7.07, 3.907, 20.892], [0.57, 5.918, 20.665], [1.929, 0.397, 20.983], [3.553, 3.913, 24.746], [2.11, 7.412, 23.224], [4.701, 5.661, 24.312], [3.073, 7.237, 18.87], [7.604, 5.48, 16.283], [4.774, 7.309, 17.379], [9.949, 5.663, 24.328], [5.951, 5.662, 22.727], [5.993, 0.411, 24.693], [3.025, 0.518, 18.979], [7.08, 7.318, 21.14], [8.801, 7.414, 24.754], [0.368, 7.43, 19.068], [8.804, 0.42, 24.754], [1.794, 2.119, 19.125], [8.802, 3.912, 24.749], [4.699, 9.159, 24.318], [0.658, 9.085, 20.498], [0.7, 9.157, 22.742], [5.278, 4.653, 13.257], [8.065, 3.891, 19.104], [7.097, 0.462, 21.13], [0.744, 3.915, 24.692], [4.464, 3.826, 20.818], [1.445, 3.899, 21.073], [4.696, 0.138, 20.253], [3.228, 9.16, 22.93], [1.969, 7.43, 21.1], [7.055, 1.861, 19.045], [8.662, 7.324, 19.348], [8.48, 2.164, 22.93], [0.744, 0.413, 24.692], [7.366, 7.414, 23.22], [9.47, 2.447, 19.495], [3.552, 7.411, 24.745], [9.951, 9.163, 24.329], [5.733, 5.773, 20.573], [8.479, 9.166, 22.943], [3.225, 5.662, 22.929], [0.534, 1.99, 20.686], [0.707, 2.162, 22.737], [8.444, 0.647, 17.199], [2.694, 3.968, 17.29], [0.699, 5.666, 22.74], [3.231, 2.16, 22.935], [5.993, 3.918, 24.692], [5.719, 1.999, 20.556], [3.553, 0.41, 24.748], [6.009, 9.125, 20.661], [8.252, 1.378, 14.612], [2.023, 7.145, 17.122], [5.85, 2.015, 14.236], [7.367, 0.414, 23.226], [9.406, 5.289, 19.692], [8.478, 5.665, 22.939], [5.992, 7.408, 24.688], [8.603, 0.389, 19.239], [7.364, 3.915, 23.22], [0.254, 8.281, 17.145], [4.699, 2.162, 24.325], [10.286, 9.782, 18.64], [5.953, 2.168, 22.742], [0.775, 5.007, 13.801], [0.743, 7.414, 24.702], [5.954, 9.158, 22.735], [2.115, 3.911, 23.22], [2.116, 0.41, 23.221], [6.014, 5.953, 16.897], [5.418, 0.789, 16.782], [7.071, 6.009, 19.017], [1.574, 5.35, 15.75], [3.184, 3.835, 19.134], [9.757, 7.622, 21.101], [2.235, 0.498, 14.27], [6.588, 2.132, 16.726], [0.622, 7.444, 14.976], [4.463, 5.522, 18.936], [1.998, 5.555, 19.269], [6.402, 9.057, 10.305], [5.833, 6.881, 14.869], [3.401, 2.961, 14.096], [8.317, 3.057, 16.721], [0.669, 9.801, 15.804], [0.515, 1.88, 15.882], [5.355, 3.869, 15.779], [3.191, 8.345, 14.464], [4.548, 6.7, 13.494], [2.424, 9.12, 19.095], [5.706, 8.256, 12.635], [2.892, 1.662, 13.046], [1.531, 8.712, 13.639], [4.688, 7.604, 20.282], [9.596, 2.466, 11.198], [6.319, 3.919, 18.027], [7.504, 9.121, 19.299], [9.323, 1.612, 15.993]]}, "structure_after_r2SCAN": {"cell_angstrom": [10.5, 10.5, 30.0], "elements": "Si O O O O O O Si O Si O O Si O Si Si O O O O O O O Si O Si Si Si O Si O O Si O Si O O O Si Si O O O O O O Si Si O O O O O O Si Si O O O O O Si Si O O O O Si O Si O Si Hf O O Hf O O Hf Hf Hf O O Hf O O Hf O O O O O O Hf Hf O O Hf O O O O O O O O Hf O O Hf O O Hf Hf O O Hf O O O O O O Hf O Hf O O O Hf O O O Hf Hf Hf Hf O O O O O Hf Hf U O O U U O O U O O O O O O O O O O O U O O Al U O O O O Al", "tags": "11101010101011101001100101010110001111101001011000011100110100110100000121111222111222112121221211121112111222122122121122212111121221212121222211111111111111111111111111111", "positions_angstrom": [[8.336, 3.362, 11.489], [3.82, 10.047, 9.866], [9.985, -0.252, 20.639], [4.388, 4.452, 6.131], [2.748, 0.196, 16.764], [7.135, 4.186, 6.064], [1.47, 1.836, 11.937], [8.097, 5.47, 6.44], [7.267, 2.536, 12.332], [2.338, 1.19, 5.875], [5.953, 1.255, 9.863], [5.652, 2.505, 7.508], [5.699, 7.633, 9.684], [6.824, 6.474, 10.017], [-0.027, 5.107, 12.299], [0.326, 8.301, 8.5], [8.211, 8.153, 11.937], [5.387, 7.601, 8.109], [7.51, 8.94, 7.042], [6.983, -0.08, 12.581], [3.368, 5.357, 14.952], [2.685, 3.723, 7.843], [7.8, 0.941, 7.633], [0.584, 2.676, 10.939], [9.202, 10.196, 5.487], [7.081, 1.328, 13.364], [0.176, 9.542, 5.818], [3.052, 8.698, 10.246], [9.549, 5.746, 5.739], [4.388, 0.984, 10.37], [-0.017, 6.706, 11.916], [5.148, 8.707, 5.847], [6.307, 1.23, 8.28], [0.181, 9.492, 7.432], [1.618, 0.291, 15.618], [8.918, 4.624, 12.335], [9.802, 8.265, 9.789], [4.177, 7.483, 10.281], [7.309, 5.163, 9.167], [5.132, 10.328, 6.103], [2.843, 6.381, 12.503], [1.743, 5.409, 5.903], [5.978, 4.854, 8.345], [2.544, 8.874, 11.791], [0.517, 6.892, 7.71], [3.494, 2.075, 9.584], [4.764, 3.19, 14.193], [0.481, 6.482, 6.136], [0.49, 7.967, 5.35], [2.345, 2.781, 5.418], [3.814, 0.568, 5.558], [8.971, 7.134, 17.142], [1.797, 8.464, 9.261], [0.724, 4.298, 11.124], [2.765, 4.144, 6.273], [6.256, 7.944, 6.778], [7.681, 3.956, 10.144], [4.53, 1.651, 18.542], [8.501, 5.274, 8.015], [4.199, 1.114, 11.95], [6.557, 0.323, 5.44], [7.849, 10.387, 6.371], [6.815, 8.974, 11.882], [0.012, 9.125, 12.4], [1.267, 0.123, 5.246], [0.892, 2.414, 9.385], [5.297, 0.058, 7.729], [2.272, 2.344, 8.589], [1.971, 1.234, 7.459], [5.749, 4.013, 6.954], [7.004, 6.656, 6.159], [9.715, 8.068, 11.417], [10.06, 1.647, 24.052], [0.123, 4.655, 16.453], [7.137, 3.401, 20.6], [0.668, 5.418, 20.403], [2.051, -0.128, 20.722], [3.662, 3.396, 24.478], [2.219, 6.894, 22.956], [4.81, 5.144, 24.044], [3.191, 6.761, 18.657], [7.577, 4.976, 15.906], [4.89, 6.95, 17.22], [10.058, 5.146, 24.06], [6.06, 5.145, 22.459], [6.102, -0.106, 24.426], [3.137, 0.009, 18.71], [7.196, 6.79, 20.863], [8.91, 6.897, 24.487], [0.43, 6.934, 18.814], [8.913, -0.097, 24.486], [1.911, 1.604, 18.887], [8.911, 3.395, 24.482], [4.808, 8.642, 24.05], [0.75, 8.585, 20.245], [0.809, 8.639, 22.475], [5.094, 4.386, 13.154], [8.268, 3.373, 18.766], [7.181, -0.044, 20.874], [0.853, 3.398, 24.424], [4.536, 3.293, 20.545], [1.592, 3.383, 20.795], [4.814, -0.364, 19.938], [3.337, 8.643, 22.662], [2.086, 6.929, 20.818], [7.129, 1.357, 18.799], [8.747, 6.822, 19.11], [8.589, 1.647, 22.662], [0.853, -0.104, 24.425], [7.475, 6.896, 22.953], [9.558, 1.928, 19.333], [3.661, 6.894, 24.477], [10.06, 8.646, 24.062], [5.872, 5.232, 20.296], [8.588, 8.648, 22.675], [3.334, 5.145, 22.661], [0.645, 1.45, 20.444], [0.816, 1.645, 22.469], [8.561, 0.181, 16.996], [2.724, 3.458, 17.071], [0.808, 5.149, 22.473], [3.34, 1.643, 22.668], [6.102, 3.401, 24.425], [5.831, 1.502, 20.306], [3.662, -0.108, 24.481], [6.105, 8.615, 20.399], [8.141, 1.286, 14.588], [2.105, 6.657, 16.904], [5.723, 1.808, 14.164], [7.476, -0.103, 22.958], [9.516, 4.788, 19.445], [8.587, 5.147, 22.672], [6.101, 6.891, 24.421], [8.703, -0.118, 18.973], [7.473, 3.398, 22.953], [0.307, 7.788, 16.904], [4.808, 1.644, 24.057], [10.384, 9.288, 18.406], [6.062, 1.651, 22.474], [0.702, 4.735, 13.678], [0.852, 6.897, 24.434], [6.063, 8.64, 22.468], [2.224, 3.394, 22.952], [2.225, -0.107, 22.954], [6.107, 5.624, 16.622], [5.716, 0.166, 16.436], [7.171, 5.503, 18.706], [1.646, 4.923, 15.564], [3.249, 3.344, 18.897], [9.869, 7.101, 20.864], [2.218, 0.165, 14.081], [6.435, 1.779, 16.655], [0.656, 7.06, 14.836], [4.562, 5.007, 18.662], [2.094, 5.076, 19.006], [6.386, 8.983, 10.301], [5.854, 6.558, 14.665], [3.237, 2.701, 14.091], [8.498, 2.683, 16.821], [0.784, 9.374, 15.629], [0.526, 1.475, 15.735], [5.195, 3.605, 15.725], [3.258, 8.064, 14.372], [4.502, 6.482, 13.307], [2.506, 8.628, 18.799], [5.658, 8.109, 12.592], [2.791, 1.439, 12.947], [1.565, 8.401, 13.537], [4.804, 7.084, 20.043], [9.513, 2.319, 11.148], [6.383, 3.438, 17.78], [7.606, 8.618, 19.062], [9.312, 1.348, 15.923]]}, "run_times": ["melt and quench of 2 cells with the learned potential PET-MAD, 64 runs (173 atoms): 2,999 to 6,741 s each on 4 vCPUs (AMD EPYC, Intel Xeon).", "r²SCAN relaxation, 126 runs (173 atoms): 633 to 6,068 s each on 16 vCPUs (AMD EPYC, Intel Xeon).", "HSE06 single point, 4 runs (173 atoms): 687 to 966 s each on 16 vCPUs (AMD EPYC, Intel Xeon)."]}